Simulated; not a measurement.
{"formula": "ZnInF3", "space_group": "Cmcm", "property": "electric field gradients and quadrupole couplings", "method": {"name": "r²SCAN+rVV10", "program": "dft", "known_error": "In our tests on 74 crystals, 83 quadrupole couplings of various elements lay typically 10% from the measured ones, and within 25% four times in five, though small ones can be far off."}, "notes": ["The gradients are for atoms at rest. Vzz is the tensor's principal value of largest size. A coupling is the size of eQVzz/h, for the isotope's tabulated quadrupole moment Q (Stone, IAEA, INDC(NDS)-0833, 2021). A site's number counts its element's sites in the structure's order.", "Spin–orbit coupling is left out, which can move the gradients at and beside In. In our tests it moved some heavy elements' by next to nothing, and Bi's in Bi₂Se₃ by over half."], "caution": "The crystal's structure or ground state is in some doubt; see the notes after the results.", "values": {"sites": {"Zn": {"Vzz_1e21_V_per_m2": 1.99, "asymmetry": 0.15, "isotope": "67Zn", "quadrupole_coupling_size_MHz": 5.88, "highest_NQR_line_MHz": 1.75}, "In": {"Vzz_1e21_V_per_m2": -12.8, "asymmetry": 0.07, "Vzz_axis": "along a", "isotope": "115In", "quadrupole_coupling_size_MHz": 238, "highest_NQR_line_MHz": 39.7}, "F1": {"Vzz_1e21_V_per_m2": 8.02, "asymmetry": 0.42}, "F2": {"Vzz_1e21_V_per_m2": -4.68, "asymmetry": 0.23}}}, "structure": {"cell": {"a": 3.033, "b": 12.036, "c": 7.933}, "sites": [["Zn", "4a", 0, 0, 0], ["In", "4c", 0, 0.2834, 0.25], ["F", "4c", 0, 0.9673, 0.25], ["F", "8f", 0, 0.3876, 0.514]], "relaxed_in": "r²SCAN+rVV10", "starting_structure": "a calculated one from the Alexandria database"}, "ground_state": {"method": "r²SCAN+rVV10", "program": "dft", "energy_above_hull_meV_per_atom": 62, "magnetic_order": "none"}, "notes_on_the_results": {"notes": ["By Löwdin's projections, In's p orbital along the axis of Vzz holds 0.54 electrons, and the two across it 0.24 each on average. These counts move charge from anions to cations, so they compare only between sites with like neighbours, and to about 0.03 electron. In our tests such counts followed large changes of a gradient, but not always those of about 10%.", "The remaining notes are on the crystal's structure and ground state.", "In r²SCAN+rVV10, a gap as narrow as this crystal's is often half the real one, or less."]}, "run_times": {"this_property": ["r²SCAN+rVV10 single point with electric field gradients (10 atoms, 270 k-points): 15 s on 4 vCPUs (AMD EPYC).", "r²SCAN+rVV10 single point (10 atoms, 270 k-points): 19 s on 4 vCPUs (AMD EPYC).", "Together these used 2.3 vCPU-minutes."]}}